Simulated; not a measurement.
{"title": "On amorphous AlOF, one Al atom takes 2 I in exchange for the surface's halide", "sort": "ligand exchange", "process": "A model of a step in thermal atomic layer etching. Materials and reagents are varied systematically, so this pair needn't be a known or workable etch.", "surface": "amorphous AlOF. The reacting atom is one of the top Al atoms, chosen for its bonds to F. As prepared it has 4 F and 2 O as neighbours, of which 1 F is terminal. But the starting surface here is a rebuilt form that a search found, 0.21 eV below the prepared one in r²SCAN+rVV10, in which the Al atom has 4 F and 2 O as neighbours. An O and an F have also traded sites about 5 Å from that atom, which gives 0.05 eV of that gain.", "notation": "Each energy is that of its equation's right side less the left, so it's negative where energy is released. What isn't in square brackets is a gas.", "series": [{"series": "On fluorides and fluorinated surfaces, a metal atom takes 2 I in exchange for the surface's halide", "what_changes": "the surface", "here": "amorphous AlOF"}, {"series": "On amorphous AlOF, one Al atom takes 2 of an anionic ligand in exchange for the surface's halide", "what_changes": "the ligand", "here": "I"}, {"series": "On amorphous AlOF, one Al atom takes one I after another", "what_changes": "their number", "here": 2}], "method": {"slab": "The slab is the lowest of 16 melts that were quenched within about 25 ps by the learned potential PET-MAD with D3(BJ). Both its sides were relaxed in r²SCAN+rVV10 before its lowest atoms were held. For this record DFT relaxed all but the 50 held atoms of the slab's 108 (Al₃₆O₃₆F₃₆), in a periodic cell of 11.80 by 11.80 Å at 90° (1.39 nm²) that is 30 Å high.", "dft": "Plane-wave PAW DFT in our DFT code, with a cutoff of 570 eV (around which the plane waves fade out), the Γ point alone, Gaussian smearing of 0.02 eV and a dipole correction. Each gas is one molecule in a box, at the same cutoff. Structures were converged on r²SCAN+rVV10's own forces, to 0.03 eV/Å unless a doubt says otherwise, by our optimiser, in which a learned potential only chooses the next point. Each energy is then a single point with a search for lower electronic states, magnetic ones included. The values in HSE06-D3(BJ), rev-vdW-DF2, RPBE and ωB97M-V are such single points on r²SCAN+rVV10's structures, and not those methods' own minima or saddles. RPBE has no dispersion term, so can put a state that dispersion binds, as it does a large adsorbed molecule, far too high.", "search": "Each changed surface was searched with the potential PET-MAD-S 1.6, learned from r²SCAN without spin, with D3(BJ) added, in 432 to 672 relaxations from random starts, short hot dynamics, ligands placed anew and hops of anions. Only forms in which every ligand is whole and bonded to the reacting atom, and no other metal atom has moved by over 1.6 Å, were counted. Those counts include a deeper search, from new starts and with more moves of anions, for the starting surface, the surface with 1 I on its Al atom and 1 F fewer, the surface with 2 I on its Al atom and 2 F fewer and the surface without its Al atom and 3 F. The prepared surface stays the start unless DFT puts another form over 0.1 eV lower. A further search began from a form of the state before that DFT had relaxed. The vacancy was also searched without the limit on moves. More starts were then made from these states' forms and their relatives' (with other ligands, or more or fewer, on this slab or a like one), and most were first relaxed and ranked with a second learned potential. Such a start led DFT to the given form of [the starting surface], [the surface with 2 I on its Al atom and 2 F fewer], [the surface without its Al atom and 3 F] and [the surface without its Al atom and 3 F, with its other metal atoms free to change sites]. This record's counts and times leave out that ranking, and the starts that weren't kept. Molecules' shapes and spins were searched with the learned potential OrbMol-v2. DFT relaxed the lowest one or few of each, and its own lowest is given. A lower form may exist."}, "known_errors": ["This sort missed our check against the temperatures at which chlorosilanes and TiCl₄ begin to etch fluoride powders, which tests only an order. Over 17 cases, the energy of an atom's whole removal from one flat face in r²SCAN+rVV10 put 28 of 38 like pairs (74%) in the measured order, where the mark was 75% and chance gives 50%. Those cases rest on seven slabs, and no other ligand or sort of surface was tested.", "A search with twice the effort and another seed led DFT to a form of one of the changed surfaces over 0.1 eV lower in 11 of 46 repeated cases (by up to 1.33 eV). Those repeats were made without any deeper search. On halides, slabs with 1.5 to 2.1 times the atoms changed 12 cases' energies by 0.076 eV on average (2.1% of their mean size), and by at most 0.22. VASP, on the same structures and where it found the same total moments, changed 26 cases' energies by 0.035 eV on average (1.3% of their mean size), and by at most 0.18. A finer k-mesh changed 24 cases' energies by 0.007 eV on average (0.2% of their mean size), and by at most 0.08.", "With two or more ligands on the atom, one search alone can miss a far lower form. ", "Molecules and crystals passed our check of the changes between like cases, against measured or tabulated enthalpies, which include the vibrations that these energies lack. r²SCAN+rVV10's mean errors, with their shares of the enthalpies' mean size, were 0.17 eV (5%) for 19 sublimations of halides, 0.10 eV (9%) for 13 gaseous dimers and adducts, 0.31 eV (33%) for 9 gas reactions that each exchange two to four F for Cl (half of it from InF₃ alone) and 0.33 eV (35%) for 4 reactions that form gaseous acetylacetonates. In the first two groups its values mostly lie above the enthalpies. On r²SCAN+rVV10's structures the four shares were 4, 8, 50 and 52% in HSE06-D3(BJ); 11, 10, 39 and 46% in rev-vdW-DF2; 43, 42, 41 and 53% in RPBE; 4, 5, 35 and 24% in ωB97M-V.", "Energies are electronic ones, extrapolated to no smearing, with no zero-point, thermal or entropy terms and no spin–orbit coupling. They hold for this slab and coverage, and the slab's size wasn't varied for this case.", "These are differences between minima. No barrier was calculated, nor any decomposition of the ligands, and each gas is the one written molecule, though some would condense or form larger ones."], "doubts": ["An amorphous surface has many unlike sites, and this is one site of one small model."], "values": [{"quantity": "energy to take up the last ligand from its acid", "definition": "[the surface with 1 I on its Al atom and 1 F fewer] + HI → [the surface with 2 I on its Al atom and 2 F fewer] + HF", "eV": {"r²SCAN+rVV10": 0.73, "HSE06-D3(BJ)": 0.4, "rev-vdW-DF2": 0.68, "RPBE": 0.97, "ωB97M-V": 0.56}, "agreement": "The 4 methods with dispersion agree on the sign, and span 0.33 eV, or 45% of r²SCAN+rVV10's value. RPBE, without dispersion, has the same sign as r²SCAN+rVV10."}, {"quantity": "energy for the atom to leave with its ligands", "definition": "[the surface with 2 I on its Al atom and 2 F fewer] → [the surface without its Al atom and 3 F] + AlFI₂", "eV": {"r²SCAN+rVV10": 5.11, "HSE06-D3(BJ)": 5.13, "rev-vdW-DF2": 4.17, "RPBE": 1.76, "ωB97M-V": 5.16}, "agreement": "The 4 methods with dispersion agree on the sign, and span 0.99 eV, or 19% of r²SCAN+rVV10's value. RPBE, without dispersion, has the same sign as r²SCAN+rVV10."}, {"quantity": "energy for the atom to leave as its plain halide", "definition": "[the starting surface] → [the surface without its Al atom and 3 F] + AlF₃", "eV": {"r²SCAN+rVV10": 5.57, "HSE06-D3(BJ)": 5.24, "rev-vdW-DF2": 4.59, "RPBE": 2.79, "ωB97M-V": 5.41}, "agreement": "The 4 methods with dispersion agree on the sign, and span 0.98 eV, or 18% of r²SCAN+rVV10's value. RPBE, without dispersion, has the same sign as r²SCAN+rVV10."}, {"quantity": "energy of the whole removal from this site", "definition": "[the starting surface] + 2 HI → [the surface without its Al atom and 3 F] + AlFI₂ + 2 HF", "eV": {"r²SCAN+rVV10": 6.21, "HSE06-D3(BJ)": 5.64, "rev-vdW-DF2": 5.28, "RPBE": 3.35, "ωB97M-V": 6.06}, "agreement": "The 4 methods with dispersion agree on the sign, and span 0.93 eV, or 15% of r²SCAN+rVV10's value. RPBE, without dispersion, has the same sign as r²SCAN+rVV10."}, {"quantity": "energy of the vacancy's healing", "definition": "[the surface without its Al atom and 3 F] → [the surface without its Al atom and 3 F, with its other metal atoms free to change sites]", "eV": {"HSE06-D3(BJ)": -0.72, "rev-vdW-DF2": -0.57, "RPBE": -0.14, "ωB97M-V": -0.73}}, {"quantity": "dimerisation energy of the product", "definition": "2 AlFI₂ → (AlFI₂)₂", "eV": {"r²SCAN+rVV10": -1.94, "HSE06-D3(BJ)": -1.87, "rev-vdW-DF2": -1.64, "RPBE": -1.23, "ωB97M-V": -1.88}, "agreement": "The 4 methods with dispersion agree on the sign, and span 0.30 eV, or 15% of r²SCAN+rVV10's value. RPBE, without dispersion, has the same sign as r²SCAN+rVV10."}, {"quantity": "energy to take up the last ligand from another reagent", "definition": "[the surface with 1 I on its Al atom and 1 F fewer] + SiI₄ → [the surface with 2 I on its Al atom and 2 F fewer] + SiFI₃", "eV": {"r²SCAN+rVV10": 0.15, "HSE06-D3(BJ)": 0.03, "rev-vdW-DF2": 0.18, "RPBE": 0.49, "ωB97M-V": -0.02}, "agreement": "The 4 methods with dispersion lie on both sides of zero, and span 0.20 eV, or 133% of r²SCAN+rVV10's value. RPBE, without dispersion, has the same sign as r²SCAN+rVV10."}, {"quantity": "energy of the whole removal from this site by that reagent", "definition": "[the starting surface] + 2 SiI₄ → [the surface without its Al atom and 3 F] + AlFI₂ + 2 SiFI₃", "eV": {"r²SCAN+rVV10": 5.07, "HSE06-D3(BJ)": 4.9, "rev-vdW-DF2": 4.27, "RPBE": 2.38, "ωB97M-V": 4.91}, "agreement": "The 4 methods with dispersion agree on the sign, and span 0.80 eV, or 16% of r²SCAN+rVV10's value. RPBE, without dispersion, has the same sign as r²SCAN+rVV10."}], "notes": ["With 1 I, 1 of the surface's own O has changed site. That state's energy includes this, on which the methods can differ much.", "In the search for the surface with 2 I on its Al atom and 2 F fewer, the learned potential met a form 0.36 eV below the given one, in which a ligand was no longer bonded to the reacting atom, and which DFT didn't calculate. That form was passed over, so the state may be metastable.", "With 2 I, a ligand is mainly bonded to a neighbouring Al atom.", "Around the vacancy, 1 of the surface's own O has changed site. That state's energy includes this, on which the methods can differ much.", "The energies of leaving and removal are to the vacancy at the atom's own site. Adding the energy of healing gives them once its neighbours have moved."], "states": {"about": "All of these are r²SCAN+rVV10's, unless a key names another method. An atom's number is its place in the cell, and a bonded neighbour is any atom within about 1.3 times the sum of the covalent radii. A slab's gap and edges are those of the whole thin slab at its k-points, surface states and underside included, so they aren't the material's own. Where a molecule has no bound empty level, its LUMO is a state of its box. The dipole is the whole cell's, and is positive where its positive end is on top. Numbers differ from state to state. Positions are those of the reacting atom, its ligands and their bonded neighbours, or of the atoms around a vacancy, with the vacuum along +z.", "each": [{"state": "the starting surface", "formula": "Al₃₆O₃₆F₃₆", "other_starts_relaxed_by_dft_lie_higher_by_eV": [0.05, 0.17, 0.21], "bonded_neighbours_Å": {"Al1": "F51 1.67, F59 1.93, F38 1.97, F57 2.10, O92 1.83, O83 1.92"}, "bonds_that_tie_it_to_the_surface_Å": {"Al1": [1.83, 1.92, 1.93, 1.97, 2.1]}, "bader_charges_e": {"Al1": 2.63}, "gap_eV": {"r²SCAN+rVV10": 4.72, "HSE06-D3(BJ)": 5.81}, "band_edges_from_the_vacuum_eV": {"r²SCAN+rVV10": {"highest_filled": -8.17, "lowest_empty": -3.46}, "HSE06-D3(BJ)": {"highest_filled": -9.03, "lowest_empty": -3.23}}, "dipole_e_Å": -0.18, "positions_Å": "Al1 8.30 4.44 13.32; F38 10.25 4.76 13.24; F51 8.59 3.05 14.20; F57 8.59 6.01 14.68; F59 6.50 4.71 13.95; O83 7.48 3.70 11.75; O92 8.21 5.95 12.31"}, {"state": "the surface with 1 I on its Al atom and 1 F fewer", "formula": "Al₃₆O₃₆IF₃₅", "other_starts_relaxed_by_dft_lie_higher_by_eV": [0.17, 0.32, 0.36, 0.68, 0.77], "bonded_neighbours_Å": {"Al1": "O91 1.81, O82 1.92, F58 1.92, F51 1.95, F56 1.97, I108 2.61"}, "bonds_that_tie_it_to_the_surface_Å": {"Al1": [1.81, 1.92, 1.92, 1.95, 1.97]}, "ligands'_bonds_to_metal_atoms_Å": ["I: I108–Al1 2.61, I108–Al30 3.12"], "rise_from_its_starting_place_Å": 0.01, "bader_charges_e": {"Al1": 2.57, "I108": -0.71}, "gap_eV": {"r²SCAN+rVV10": 4.5, "HSE06-D3(BJ)": 5.21}, "dipole_e_Å": -0.17}, {"state": "the surface with 2 I on its Al atom and 2 F fewer", "formula": "Al₃₆O₃₆I₂F₃₄", "other_starts_relaxed_by_dft_lie_higher_by_eV": [0.07, 0.07, 0.07, 0.07, 0.93, 0.93, 0.95, 1.13], "bonded_neighbours_Å": {"Al1": "O90 1.81, O81 1.83, F38 1.89, F57 1.94, I108 2.56"}, "bonds_that_tie_it_to_the_surface_Å": {"Al1": [1.81, 1.83, 1.89, 1.94]}, "ligands'_bonds_to_metal_atoms_Å": ["I: I107–Al1 3.41, I107–Al3 2.53", "I: I108–Al1 2.56"], "rise_from_its_starting_place_Å": -0.1, "bader_charges_e": {"Al1": 2.54, "I107": -0.73, "I108": -0.71, "sum over the ligands": -1.44}, "gap_eV": {"r²SCAN+rVV10": 3.97, "HSE06-D3(BJ)": 4.64}, "band_edges_from_the_vacuum_eV": {"r²SCAN+rVV10": {"highest_filled": -7.42, "lowest_empty": -3.44}, "HSE06-D3(BJ)": {"highest_filled": -7.85, "lowest_empty": -3.2}}, "dipole_e_Å": -0.21, "positions_Å": "Al1 8.30 4.34 13.22; Al3 8.11 7.37 13.64; F38 10.17 4.54 13.04; F57 6.55 4.76 13.96; O81 7.48 3.69 11.72; O90 8.22 5.96 12.41; I107 9.54 6.51 15.53; I108 8.71 2.58 15.04"}, {"state": "HI", "formula": "HI", "bonded_neighbours_Å": {"H1": "I2 1.61"}, "bader_charges_e": {"H1": -0.06, "I2": 0.06}}, {"state": "HF", "formula": "HF", "bonded_neighbours_Å": {"H1": "F2 0.92"}, "bader_charges_e": {"H1": 0.72, "F2": -0.72}}, {"state": "the surface without its Al atom and 3 F", "formula": "Al₃₅O₃₆F₃₃", "other_starts_relaxed_by_dft_lie_higher_by_eV": [0.07, 0.2, 0.29, 0.48], "bonded_neighbours_Å": {"F53": "Al2 1.87, Al7 2.02, Al22 2.11", "F55": "Al20 1.65", "O79": "Al6 1.68, Al22 1.73", "F37": "Al30 1.81, Al2 2.04", "Al22": "O79 1.73, O78 1.76, O81 1.82, O70 1.88, F53 2.11", "Al2": "O77 1.79, O100 1.83, O98 1.85, F53 1.87, F37 2.04", "Al30": "O94 1.76, O83 1.76, F37 1.81, F41 1.97, F54 2.11", "Al7": "O77 1.74, O97 1.76, O70 1.77, O83 1.82, F53 2.02"}, "gap_eV": {"r²SCAN+rVV10": 4.29, "HSE06-D3(BJ)": 5.41}, "dipole_e_Å": -0.19, "positions_Å": "Al2 20.20 7.27 13.61; Al7 21.09 7.03 10.95; Al22 18.78 5.18 10.91; Al30 23.31 5.81 12.74; F37 21.96 6.26 13.87; F53 20.14 5.91 12.34; F55 18.23 4.63 14.16; O79 19.24 3.65 11.57"}, {"state": "AlFI₂", "formula": "AlI₂F", "bonded_neighbours_Å": {"Al1": "F2 1.64, I4 2.44, I3 2.44"}, "bader_charges_e": {"Al1": 2.34, "F2": -0.88, "I3": -0.73, "I4": -0.73}, "homo_lumo_gap_eV": {"r²SCAN+rVV10": 5.0, "HSE06-D3(BJ)": 5.48}, "positions_Å": "Al1 8.34 8.23 7.78; F2 9.07 8.56 6.36; I3 6.93 6.25 7.93; I4 8.72 9.75 9.65"}, {"state": "AlF₃", "formula": "AlF₃", "bonded_neighbours_Å": {"Al1": "F4 1.63, F3 1.63, F2 1.63"}, "bader_charges_e": {"Al1": 2.6, "F4": -0.87}}, {"state": "the surface without its Al atom and 3 F, with its other metal atoms free to change sites", "formula": "Al₃₅O₃₆F₃₃", "other_starts_relaxed_by_dft_lie_higher_by_eV": [0.17, 0.2, 0.35, 0.63, 0.95, 1.04], "bonded_neighbours_Å": {"Al34": "F50 1.65, O79 1.75, O88 1.78, O98 1.83", "F50": "Al34 1.65", "O88": "Al34 1.78, Al7 1.92, Al2 2.00, Al22 2.03", "O79": "Al34 1.75, Al6 1.76, Al22 1.91", "Al2": "O77 1.76, O98 1.86, O88 2.00, F54 1.80, F37 1.88", "F37": "Al30 1.85, Al2 1.88", "Al20": "F40 1.66, O81 1.78, O86 1.79, O98 1.84", "Al30": "O83 1.74, O94 1.74, F37 1.85, F41 1.93, F55 2.10"}, "gap_eV": {"r²SCAN+rVV10": 4.68, "HSE06-D3(BJ)": 5.76}, "dipole_e_Å": -0.18}, {"state": "(AlFI₂)₂", "formula": "Al₂I₄F₂", "bonded_neighbours_Å": {"Al1": "F6 1.81, F2 1.81, I3 2.45, I4 2.45", "Al5": "F2 1.81, F6 1.81, I8 2.45, I7 2.45"}, "bader_charges_e": {"Al1": 2.4, "Al5": 2.4, "F6": -0.93, "I8": -0.74}}, {"state": "SiI₄", "formula": "SiI₄", "bonded_neighbours_Å": {"Si1": "I5 2.44, I3 2.44, I2 2.44, I4 2.44"}, "bader_charges_e": {"Si1": 2.04, "I5": -0.51}}, {"state": "SiFI₃", "formula": "SiI₃F", "bonded_neighbours_Å": {"Si1": "F2 1.58, I5 2.42, I3 2.42, I4 2.42"}, "bader_charges_e": {"Si1": 2.5, "F2": -0.87, "I5": -0.54}}]}, "run_times": ["r²SCAN+rVV10 relaxation in our DFT code, with the learned potential PET-MAD choosing the steps, 32 runs (104 to 108 atoms): 40 to 246 s each on 16 vCPUs (AMD EPYC, AMD EPYC 9755, Intel Xeon, Intel Xeon 6975P-C).", "r²SCAN+rVV10 single point in our DFT code, with a search for lower electronic states, 32 runs (104 to 108 atoms): 45 to 262 s each on 16 vCPUs (AMD EPYC, AMD EPYC 9755, Intel Xeon, Intel Xeon 6975P-C).", "search for low forms with the learned potential PET-MAD and D3(BJ), 12 runs (104 to 108 atoms): 526 to 4,035 s each on 16 vCPUs (AMD EPYC, Intel Xeon).", "search for low forms with the learned potential PET-MAD and D3(BJ) (108 atoms): 3,454 s on 32 vCPUs (AMD EPYC).", "rev-vdW-DF2 single point in our DFT code, with a search for lower electronic states, 5 runs (104 to 108 atoms): 74 to 93 s each on 16 vCPUs (AMD EPYC 9755, Intel Xeon).", "RPBE single point in our DFT code, with a search for lower electronic states, 5 runs (104 to 108 atoms): 29 to 63 s each on 16 vCPUs (AMD EPYC, AMD EPYC 9755).", "HSE06-D3(BJ) single point in our DFT code, with a search for lower electronic states, 4 runs (104 to 108 atoms): 12 to 19 s each on one H100.", "ωB97M-V single point in our DFT code, with a search for lower electronic states, 4 runs (104 to 108 atoms): 26 to 35 s each on one H100.", "HSE06-D3(BJ) single point in our DFT code, with a search for lower electronic states (108 atoms): 331 s on 16 vCPUs (Intel Xeon 6975P-C).", "ωB97M-V single point in our DFT code, with a search for lower electronic states (108 atoms): 2,241 s on 16 vCPUs (Intel Xeon).", "search for a molecule's low forms with the learned potential OrbMol-v2, 7 runs (2 to 7 atoms): 9 to 21 s each on 8 vCPUs (AMD EPYC, Intel Xeon).", "r²SCAN+rVV10 relaxation of a molecule in our DFT code, with the learned potential OrbMol-v2 choosing the steps, 7 runs (2 to 8 atoms): 12 to 24 s each on 16 vCPUs (AMD EPYC).", "r²SCAN+rVV10 single point of a molecule in our DFT code, with a search for lower electronic states, 6 runs (2 to 5 atoms): 29 to 56 s each on 8 vCPUs (AMD EPYC).", "rev-vdW-DF2 single point of a molecule in our DFT code, with a search for lower electronic states, 6 runs (2 to 5 atoms): 18 to 45 s each on 8 vCPUs (AMD EPYC, Intel Xeon).", "RPBE single point of a molecule in our DFT code, with a search for lower electronic states, 6 runs (2 to 5 atoms): 9 to 13 s each on 8 vCPUs (AMD EPYC).", "HSE06-D3(BJ) single point of a molecule in our DFT code, with a search for lower electronic states, 4 runs (2 to 4 atoms): 19 to 28 s each on 8 vCPUs (AMD EPYC).", "ωB97M-V single point of a molecule in our DFT code, with a search for lower electronic states, 4 runs (2 to 4 atoms): 63 to 90 s each on 8 vCPUs (AMD EPYC).", "r²SCAN+rVV10 single point of a molecule in our DFT code, with a search for lower electronic states (8 atoms): 26 s on 16 vCPUs (AMD EPYC).", "rev-vdW-DF2 single point of a molecule in our DFT code, with a search for lower electronic states (8 atoms): 25 s on 16 vCPUs (AMD EPYC).", "RPBE single point of a molecule in our DFT code, with a search for lower electronic states (8 atoms): 11 s on 16 vCPUs (AMD EPYC).", "HSE06-D3(BJ) single point of a molecule in our DFT code, with a search for lower electronic states, 3 runs (5 to 8 atoms): 11 to 17 s each on one H200.", "ωB97M-V single point of a molecule in our DFT code, with a search for lower electronic states, 3 runs (5 to 8 atoms): 18 to 24 s each on one H200."]}